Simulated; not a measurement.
{"formula": "Ba6Pt2AgAu", "space_group": "R3", "property": "electric field gradients and quadrupole couplings", "method": {"name": "r²SCAN", "program": "dft", "known_error": "These runs use's own PAW data, which differ from the ground state's."}, "notes": ["The gradients are for atoms at rest. Vzz is the tensor's principal value of largest size. A coupling is the size of eQVzz/h, for the isotope's tabulated quadrupole moment Q (Stone, IAEA, INDC(NDS)-0833, 2021). A site's number counts its element's sites in the structure's order.", "Spin–orbit coupling is left out, which can move the gradients at and beside Pt and Au. In our tests it moved some heavy elements' by next to nothing, and Bi's in Bi₂Se₃ by over half."], "caution": "Some of these results are doubtful; see the notes after them.", "structure": {"cell": {"a": 8.095, "c": 22.253}, "sites": [["Ba", "9b", 0.0054, 0.3652, 0], ["Ba", "9b", 0.008, 0.6302, 0.5013], ["Pt", "3a", 0, 0, 0.248], ["Pt", "3a", 0, 0, 0.7457], ["Ag", "3a", 0, 0, 0.4356], ["Au", "3a", 0, 0, 0.9323]], "relaxed_in": "r²SCAN", "starting_structure": "a calculated one from the Alexandria database"}, "values": {"sites": {"Ba1": {"Vzz_1e21_V_per_m2": -5.95, "asymmetry": 1.0, "isotope": "137Ba", "quadrupole_coupling_size_MHz": 33.9, "highest_NQR_line_MHz": 19.6}, "Ba2": {"Vzz_1e21_V_per_m2": -6.09, "asymmetry": 0.9, "isotope": "137Ba", "quadrupole_coupling_size_MHz": 34.7, "highest_NQR_line_MHz": 19.6}, "Pt1": {"Vzz_1e21_V_per_m2": null}, "Pt2": {"Vzz_1e21_V_per_m2": null}, "Ag": {"Vzz_1e21_V_per_m2": -1.97, "asymmetry": 0.0}, "Au": {"Vzz_1e21_V_per_m2": -3.56, "asymmetry": 0.0, "Vzz_axis": "along c", "isotope": "197Au", "quadrupole_coupling_size_MHz": 47.1, "highest_NQR_line_MHz": 23.6}}}, "ground_state": {"method": "r²SCAN", "program": "dft", "energy_above_hull_meV_per_atom": 52, "magnetic_order": "none"}, "notes_on_the_results": {"notes": ["In 10²¹ V/m², Vzz comes out as −0.13 (asymmetry 0.00) at Pt1 and −0.25 (asymmetry 0.00) at Pt2. That isn't given as a value, since it changes much with the k-points.", "By Löwdin's projections in the DFT code, Au's d orbitals hold 9.72 electrons, and dxy + dx²−y² − (dxz + dyz)/2 − dz² is 0.00, with z along the axis of Vzz. These counts move charge from anions to cations, so they compare only between sites with like neighbours, and to about 0.03 electron. A positive imbalance makes Vzz more positive, but uneven p orbitals, which aren't counted, often outweigh it.", "The gradient at Au is less sure than the known error says. Those of linear gold(I) were 11 to 38% too small, and those of square-planar gold(III) up to 1.9 mm/s off, most of all where the measured one is near zero.", "At Ba1, Ba2 and Ag, a coarser mesh of k-points may change the gradient by up to a quarter, or by 0.04 × 10²¹ V/m² where it is small.", "Where the asymmetry is near 1, Vzz's sign and axis say little."]}, "run_times": {"this_property": ["r²SCAN single point with electric field gradients (10 atoms, 10×10×10 k-mesh): 1.8 min on 16 vCPUs (Intel Xeon).", "r²SCAN single point with electric field gradients on a coarser k-mesh as a check (10 atoms, 448 k-points): 59 s on 4 vCPUs (Intel Xeon).", "r²SCAN single point (10 atoms, 6×6×6 k-mesh): 19 s on 16 vCPUs (AMD EPYC).", "Together these used 38 vCPU-minutes."]}}